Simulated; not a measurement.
{"material": "La₀.₅Y₀.₅Al₀.₇₅Sc₀.₂₅O₃/Na₀.₅Ag₀.₅TaO₃ on Na₀.₅Ag₀.₅TaO₃(001)", "family": "junctions of perovskite oxides", "design": {"substrate": "Na0.5Ag0.5TaO3", "face": "001", "first": "La0.5Y0.5Al0.75Sc0.25O3", "second": "Na0.5Ag0.5TaO3"}, "junction": "La₀.₅Y₀.₅Al₀.₇₅Sc₀.₂₅O₃/Na₀.₅Ag₀.₅TaO₃ on Na₀.₅Ag₀.₅TaO₃(001)", "structure": "perovskite", "substrate": "Na₀.₅Ag₀.₅TaO₃", "face": "(001)", "method": {"program": "dft", "version": "0.2.0 for most permittivities and relaxations of superlattices", "settings": "PAW at 520 eV. Each layer is relaxed in r²SCAN as a strained bulk crystal. Its band edges are those of a dielectric-dependent hybrid, which is PBE0 with its share of exact exchange set once to the inverse of the layer's electronic permittivity in r²SCAN. r²SCAN adds the shifts from a finer k-mesh and from spin–orbit coupling. The potentials at the atoms of an r²SCAN superlattice line up the two layers, whose middles are held while the interfaces relax, and the barriers are the mean of its two interfaces'."}, "check_against_measurements": {"summary": "The barrier for holes was compared with five measured junctions (Schafranek et al., 2011; Treske et al., 2015; Baniecki et al., 2017; Kim et al., 2019; Hoffmann et al., 2026), which are too few for a verdict. Two of the five are photoemission values that their authors think 0.3 and 0.4 eV too small, and two more junctions were left out since laboratories disagree. Its mean error was 0.58 eV in a value, more than the measured values' mean size of 0.34 eV, and 0.43 eV in a change between two junctions, which beats predicting no change (0.73 eV) only through one of the five. Two barriers calculated as 1.1 eV were measured as 0.16 and 0.30 eV, and one calculated as −0.54 eV as 0.15 eV. HSE06, which hadn't been chosen beforehand, did better on the same five, with 0.37 eV in a value and 0.16 eV in a change. The barrier for electrons did worse than predicting no change, with a mean error of 1.2 eV on six junctions, whose values were derived from valence offsets and gaps, or from tunnelling fits that their authors call underestimates (Kim et al., 2017 and 2019; Cho et al., 2021). Alloys and the gaps are unchecked.", "properties": {"barrier for holes": {"bar": "missed, with too few cases, an error in a change of 0.43 eV, against a bar of 0.35 and 0.73 for predicting no change, and an error in a value of 0.58 eV, against a bar of 0.17", "least_change_taken_as_resolved": "0.75 eV"}}, "failed": {"barrier for electrons": "an error in a change of 0.83 eV, against a bar of 0.13 and 0.27 for predicting no change"}}, "warnings": "An alloy is one small ordered cell, the interfaces are undoped, and the atoms don't vibrate. Whether a layer could be grown, or would relax its strain, separate or take another structure, is untested. Each bulk layer keeps a centre of inversion, so a ferroelectric is calculated unpolarised. The superlattice's free planes can polarise. In five junctions with a titanate, barring their moves in the plane changed the r²SCAN line-up by up to 0.05 eV. Relaxed in the DFT code's r²SCAN, eleven alloys' lattice constants lay from 0.1% below to 0.8% above the interpolated ones, so an alloy's strains can be out by that much. Two B cations in equal amounts are in rock-salt order, whose gap may be far from a random alloy's. The layers share an AO plane at one interface and a BO₂ plane at the other, and the barriers are the mean of the two. Those planes leave no charge even where the cations' valences differ, so any electron gas is left out.", "definitions": "The barrier for electrons is the second layer's conduction edge less the first's, and that for holes is the first's valence edge less the second's. Of the four methods, the last is the result, and the only one that the check against measurements speaks of. The substrate only sets the lattice in the plane. Strain is positive under tension, against a lattice that in an alloy is interpolated linearly between calculated ones.", "barriers_from_the_first_layer_into_the_second_eV": {"r²SCAN": {"electrons": -2.201, "holes": -0.396}, "HSE06": {"electrons": -2.472, "holes": -0.345}, "dielectric-dependent hybrid": {"electrons": -2.61, "holes": -0.666}, "that hybrid with spin–orbit coupling": {"electrons": -2.685, "holes": -0.732}}, "calculated_alignment": "straddling (type I)", "layers": [{"material": "La₀.₅Y₀.₅Al₀.₇₅Sc₀.₂₅O₃", "is_an_ordered_model_of_an_alloy": true, "strains_along_the_cell_vectors_in_the_plane_percent": [2.47, 2.47], "principal_strains_in_the_plane_percent": [2.47, 2.47], "strain_along_the_growth_percent": -1.42, "mean_bonds_A": {"Al–O": 1.946, "Sc–O": 2.079}, "mean_B_O_B_angles_degrees": {"in the plane": 155.0, "across the plane": 152.0}, "electronic_permittivity_r2scan": 4.22, "share_of_exact_exchange": 0.237, "orbitals_of_the_edges_r2scan": {"valence": {"O 2p": 0.974, "La 5p": 0.009}, "conduction": {"O 2s": 0.017, "O 2p": 0.043, "Al 3p": 0.01, "Sc 3d": 0.403, "La 5d": 0.126, "La 4f": 0.269, "Y 4d": 0.132}}, "gap_eV": {"r²SCAN": 4.955, "HSE06": 6.275, "dielectric-dependent hybrid": 6.902, "that hybrid with spin–orbit coupling": 6.894}, "structure_before_relaxing_A": {"symbols": ["O", "O", "O", "O", "O", "O", "O", "O", "O", "O", "O", "O", "Al", "Al", "Al", "Sc", "La", "Y", "La", "Y"], "cell": [[5.522, 0.0, 0.0], [0.0, 5.522, 0.0], [0.0, 0.0, 7.511316]], "positions": [[1.24245, 1.51855, -0.187763], [4.00345, 1.24245, 0.187763], [1.51855, 4.27955, -0.187763], [4.27955, 4.00345, 0.187763], [0.276129, 0.0, 1.877829], [2.484871, 2.761, 1.877829], [1.24245, 1.51855, 3.943421], [4.00345, 1.24245, 3.567895], [1.51855, 4.27955, 3.943421], [4.27955, 4.00345, 3.567895], [-0.276129, 0.0, 5.633487], [3.037129, 2.761, 5.633487], [0.0, 0.0, 0.0], [2.761, 2.761, 0.0], [0.0, 0.0, 3.755658], [2.761, 2.761, 3.755658], [2.761, 0.0, 1.877829], [0.0, 2.761, 1.877829], [2.761, 0.0, 5.633487], [0.0, 2.761, 5.633487]]}, "structure_after_relaxing_A": {"symbols": ["O", "O", "O", "O", "O", "O", "O", "O", "O", "O", "O", "O", "Al", "Al", "Al", "Sc", "La", "Y", "La", "Y"], "cell": [[5.522, 0.0, 0.0], [0.0, 5.522, 0.0], [0.023239, -0.011096, 7.513603]], "positions": [[1.207481, 1.561953, 7.165588], [4.018224, 1.237401, 0.293076], [1.527015, 4.273503, 7.220528], [4.337758, 3.948951, 0.348015], [0.395463, 0.190575, 1.850579], [2.266335, 2.782806, 1.770595], [1.054452, 1.595345, 4.099595], [3.998065, 1.088681, 3.484621], [1.547174, 4.422222, 4.028983], [4.490787, 3.915558, 3.414008], [5.149776, -0.201672, 5.663025], [3.278904, 2.728098, 5.743008], [0.0, 0.0, 0.0], [2.761, 2.761, 0.0], [0.01162, -0.005548, 3.756802], [2.77262, 2.755452, 3.756802], [2.798034, -0.172727, 1.842658], [-0.020402, 2.488982, 1.836246], [2.747205, 0.161631, 5.670946], [0.043641, 3.021922, 5.677357]]}}, {"material": "Na₀.₅Ag₀.₅TaO₃", "is_an_ordered_model_of_an_alloy": true, "strains_along_the_cell_vectors_in_the_plane_percent": [0.0, 0.0], "principal_strains_in_the_plane_percent": [0.0, 0.0], "strain_along_the_growth_percent": 0.37, "mean_bonds_A": {"Ta–O": 1.985}, "mean_B_O_B_angles_degrees": {"in the plane": 159.3, "across the plane": 161.4}, "electronic_permittivity_r2scan": 5.35, "share_of_exact_exchange": 0.187, "orbitals_of_the_edges_r2scan": {"valence": {"O 2p": 0.423, "Ag 4d": 0.575}, "conduction": {"Ta 5d": 1.0}}, "gap_eV": {"r²SCAN": 2.358, "HSE06": 3.457, "dielectric-dependent hybrid": 3.626, "that hybrid with spin–orbit coupling": 3.476}, "structure_before_relaxing_A": {"symbols": ["O", "O", "O", "O", "O", "O", "O", "O", "O", "O", "O", "O", "Ta", "Ta", "Ta", "Ta", "Na", "Ag", "Na", "Ag"], "cell": [[5.522, 0.0, 0.0], [0.0, 5.522, 0.0], [0.0, 0.0, 7.81]], "positions": [[1.24245, 1.51855, -0.195232], [4.00345, 1.24245, 0.195232], [1.51855, 4.27955, -0.195232], [4.27955, 4.00345, 0.195232], [0.276125, 0.0, 1.9525], [2.484875, 2.761, 1.9525], [1.24245, 1.51855, 4.100232], [4.00345, 1.24245, 3.709768], [1.51855, 4.27955, 4.100232], [4.27955, 4.00345, 3.709768], [-0.276125, 0.0, 5.8575], [3.037125, 2.761, 5.8575], [0.0, 0.0, 0.0], [2.761, 2.761, 0.0], [0.0, 0.0, 3.905], [2.761, 2.761, 3.905], [2.761, 0.0, 1.9525], [0.0, 2.761, 1.9525], [2.761, 0.0, 5.8575], [0.0, 2.761, 5.8575]]}, "structure_after_relaxing_A": {"symbols": ["O", "O", "O", "O", "O", "O", "O", "O", "O", "O", "O", "O", "Ta", "Ta", "Ta", "Ta", "Na", "Ag", "Na", "Ag"], "cell": [[5.522, 0.0, 0.0], [0.0, 5.522, 0.0], [0.0, 0.0, 7.838798]], "positions": [[1.210984, 1.550044, 7.516574], [3.921262, 1.160242, -0.000924], [1.600738, 4.361758, 7.839722], [4.311016, 3.971956, 0.322224], [0.197032, 0.252247, 1.959699], [2.509389, 2.562477, 1.959699], [1.210984, 1.550044, 4.241623], [3.921262, 1.160242, 3.920323], [1.600738, 4.361758, 3.918475], [4.311016, 3.971956, 3.597175], [5.324968, -0.252247, 5.879098], [3.012611, 2.959523, 5.879098], [-0.0, -0.0, 0.0], [2.761, 2.761, 0.0], [-0.0, -0.0, 3.919399], [2.761, 2.761, 3.919399], [2.782005, -0.019365, 1.959699], [0.035611, 2.725439, 1.959699], [2.739995, 0.019365, 5.879098], [-0.035611, 2.796561, 5.879098]]}}], "superlattice": {"thicknesses_A": {"La₀.₅Y₀.₅Al₀.₇₅Sc₀.₂₅O₃": 20.7, "Na₀.₅Ag₀.₅TaO₃": 25.5}, "atoms_held": [1, 3, 6, 8, 11, 14, 17, 20, 23, 26, 29, 31, 34, 36, 39, 42, 45, 48, 51, 53, 56, 59, 63, 66, 70, 73, 76, 79, 82, 85, 89, 92, 95, 98, 102, 105, 108, 111, 115, 118], "structure_before_relaxing_A": {"symbols": ["O", "O", "O", "O", "O", "O", "O", "O", "O", "O", "O", "O", "O", "O", "O", "O", "O", "O", "O", "O", "O", "O", "O", "O", "O", "O", "O", "O", "O", "O", "O", "O", "O", "Al", "Al", "Al", "Al", "Al", "Al", "Al", "Al", "Sc", "Sc", "Sc", "La", "La", "La", "Y", "Y", "Y", "La", "La", "Y", "Y", "Y", "O", "O", "O", "O", "O", "O", "O", "O", "O", "O", "O", "O", "O", "O", "O", "O", "O", "O", "O", "O", "O", "O", "O", "O", "O", "O", "O", "O", "O", "O", "O", "O", "O", "O", "O", "O", "O", "O", "O", "Ta", "Ta", "Ta", "Ta", "Ta", "Ta", "Ta", "Ta", "Ta", "Ta", "Ta", "Ta", "Ta", "Na", "Na", "Na", "Ag", "Ag", "Ag", "Na", "Na", "Na", "Na", "Ag", "Ag", "Ag"], "cell": [[5.522, 0.0, 0.0], [0.0, 5.522, 0.0], [0.063907, -0.030514, 46.138502]], "positions": [[1.248149, 1.542535, 45.790486], [1.207481, 1.561953, 7.165588], [1.23072, 1.550857, 14.679191], [4.041463, 1.226305, 7.806679], [4.064702, 1.215209, 15.320282], [1.567683, 4.254085, 45.845426], [1.527015, 4.273503, 7.220528], [1.550254, 4.262407, 14.734131], [4.360997, 3.937855, 7.861618], [4.384236, 3.926759, 15.375221], [0.395463, 0.190575, 1.850579], [0.418702, 0.179479, 9.364182], [0.441941, 0.168383, 16.877785], [2.266335, 2.782806, 1.770595], [2.289574, 2.77171, 9.284198], [2.312813, 2.760614, 16.797801], [1.054452, 1.595345, 4.099595], [1.077691, 1.584249, 11.613198], [1.10093, 1.573153, 19.126801], [3.998065, 1.088681, 3.484621], [4.021304, 1.077585, 10.998224], [4.044543, 1.066489, 18.511827], [1.547174, 4.422222, 4.028983], [1.570413, 4.411126, 11.542586], [1.593652, 4.40003, 19.056189], [4.490787, 3.915558, 3.414008], [4.514026, 3.904462, 10.927611], [4.537265, 3.893366, 18.441214], [5.149776, 5.320328, 5.663025], [5.173015, 5.309232, 13.176628], [3.278904, 2.728098, 5.743008], [3.302143, 2.717002, 13.256611], [3.325382, 2.705906, 20.770214], [-0.0, 0.0, -0.0], [0.023239, 5.510904, 7.513603], [0.046478, 5.499808, 15.027206], [2.784239, 2.749904, 7.513603], [2.807478, 2.738808, 15.027206], [0.01162, 5.516452, 3.756802], [0.034859, 5.505356, 11.270405], [0.058098, 5.49426, 18.784008], [2.77262, 2.755452, 3.756802], [2.795859, 2.744356, 11.270405], [2.819098, 2.73326, 18.784008], [2.798034, 5.349273, 1.842658], [2.821273, 5.338177, 9.356261], [2.844512, 5.327081, 16.869864], [5.501598, 2.488982, 1.836246], [5.524837, 2.477886, 9.349849], [0.026076, 2.46679, 16.863452], [2.747205, 0.161631, 5.670946], [2.770444, 0.150535, 13.184549], [0.043641, 3.021922, 5.677357], [0.06688, 3.010826, 13.19096], [0.090119, 2.99973, 20.704563], [1.274891, 1.51953, 22.299884], [1.274891, 1.51953, 30.138682], [1.274891, 1.51953, 37.97748], [3.985169, 1.129728, 22.621184], [3.985169, 1.129728, 30.459982], [3.985169, 1.129728, 38.29878], [3.985169, 1.129728, 46.137578], [1.664645, 4.331244, 22.623032], [1.664645, 4.331244, 30.46183], [1.664645, 4.331244, 38.300628], [4.374923, 3.941442, 22.944332], [4.374923, 3.941442, 30.78313], [4.374923, 3.941442, 38.621928], [4.311016, 3.971956, 0.322224], [0.260939, 0.221733, 24.581807], [0.260939, 0.221733, 32.420605], [0.260939, 0.221733, 40.259403], [2.573296, 2.531963, 24.581807], [2.573296, 2.531963, 32.420605], [2.573296, 2.531963, 40.259403], [1.274891, 1.51953, 26.863731], [1.274891, 1.51953, 34.702529], [1.274891, 1.51953, 42.541327], [3.985169, 1.129728, 26.542431], [3.985169, 1.129728, 34.381229], [3.985169, 1.129728, 42.220027], [1.664645, 4.331244, 26.540583], [1.664645, 4.331244, 34.379381], [1.664645, 4.331244, 42.218179], [4.374923, 3.941442, 26.219283], [4.374923, 3.941442, 34.058081], [4.374923, 3.941442, 41.896879], [5.388875, 5.239239, 20.662408], [5.388875, 5.239239, 28.501206], [5.388875, 5.239239, 36.340004], [5.388875, 5.239239, 44.178802], [3.076518, 2.929009, 28.501206], [3.076518, 2.929009, 36.340004], [3.076518, 2.929009, 44.178802], [0.063907, 5.491486, 22.622108], [0.063907, 5.491486, 30.460906], [0.063907, 5.491486, 38.299704], [2.824907, 2.730486, 22.622108], [2.824907, 2.730486, 30.460906], [2.824907, 2.730486, 38.299704], [2.761, 2.761, 0.0], [0.063907, 5.491486, 26.541507], [0.063907, 5.491486, 34.380305], [0.063907, 5.491486, 42.219103], [2.824907, 2.730486, 26.541507], [2.824907, 2.730486, 34.380305], [2.824907, 2.730486, 42.219103], [2.845912, 5.472121, 24.581807], [2.845912, 5.472121, 32.420605], [2.845912, 5.472121, 40.259403], [0.099518, 2.694925, 24.581807], [0.099518, 2.694925, 32.420605], [0.099518, 2.694925, 40.259403], [2.803902, -0.011149, 20.662408], [2.803902, -0.011149, 28.501206], [2.803902, -0.011149, 36.340004], [2.803902, -0.011149, 44.178802], [5.550296, 2.766047, 28.501206], [5.550296, 2.766047, 36.340004], [5.550296, 2.766047, 44.178802]]}, "structure_after_relaxing_A": {"symbols": ["O", "O", "O", "O", "O", "O", "O", "O", "O", "O", "O", "O", "O", "O", "O", "O", "O", "O", "O", "O", "O", "O", "O", "O", "O", "O", "O", "O", "O", "O", "O", "O", "O", "Al", "Al", "Al", "Al", "Al", "Al", "Al", "Al", "Sc", "Sc", "Sc", "La", "La", "La", "Y", "Y", "Y", "La", "La", "Y", "Y", "Y", "O", "O", "O", "O", "O", "O", "O", "O", "O", "O", "O", "O", "O", "O", "O", "O", "O", "O", "O", "O", "O", "O", "O", "O", "O", "O", "O", "O", "O", "O", "O", "O", "O", "O", "O", "O", "O", "O", "O", "Ta", "Ta", "Ta", "Ta", "Ta", "Ta", "Ta", "Ta", "Ta", "Ta", "Ta", "Ta", "Ta", "Na", "Na", "Na", "Ag", "Ag", "Ag", "Na", "Na", "Na", "Na", "Ag", "Ag", "Ag"], "cell": [[5.522, 0.0, 0.0], [0.0, 5.522, 0.0], [0.063907, -0.030514, 46.138502]], "positions": [[1.38239, 1.398628, 45.865004], [1.207481, 1.561953, 7.165588], [1.220186, 1.558573, 14.67714], [4.041463, 1.226305, 7.806679], [4.054277, 1.199669, 15.321479], [1.617954, 4.266236, 45.932678], [1.527015, 4.273503, 7.220528], [1.551931, 4.260526, 14.7206], [4.360997, 3.937855, 7.861618], [4.38366, 3.920186, 15.374341], [0.386673, 0.17948, 1.855082], [0.418702, 0.179479, 9.364182], [0.461805, 0.14395, 16.862521], [2.260561, 2.74894, 1.814657], [2.289574, 2.77171, 9.284198], [2.315584, 2.770556, 16.803805], [1.047371, 1.606022, 4.103417], [1.077691, 1.584249, 11.613198], [1.083767, 1.583554, 19.070261], [4.003491, 1.105111, 3.476321], [4.021304, 1.077585, 10.998224], [4.104798, 1.133342, 18.436815], [1.554733, 4.43495, 4.024684], [1.570413, 4.411126, 11.542586], [1.531445, 4.355007, 19.110032], [4.49174, 3.914387, 3.427978], [4.514026, 3.904462, 10.927611], [4.531742, 3.902866, 18.460065], [5.148984, 5.321643, 5.661648], [5.173015, 5.309232, 13.176628], [3.279227, 2.728536, 5.75136], [3.302143, 2.717002, 13.256611], [3.374536, 2.650527, 20.7963], [0.031079, -0.059754, -0.064286], [0.023239, 5.510904, 7.513603], [0.047096, 5.489038, 15.026936], [2.784239, 2.749904, 7.513603], [2.802711, 2.742376, 15.031413], [0.009703, 5.512321, 3.756415], [0.034859, 5.505356, 11.270405], [0.06912, 5.52317, 18.748101], [2.776203, 2.774799, 3.786341], [2.795859, 2.744356, 11.270405], [2.800754, 2.707041, 18.788767], [2.779551, 5.399173, 1.811912], [2.821273, 5.338177, 9.356261], [2.853818, 5.322874, 16.919251], [5.489797, 2.473694, 1.890084], [5.524837, 2.477886, 9.349849], [0.01222, 2.451635, 16.843101], [2.745839, 0.165772, 5.676247], [2.770444, 0.150535, 13.184549], [0.041389, 3.022281, 5.696544], [0.06688, 3.010826, 13.19096], [0.098602, 3.056844, 20.43023], [1.136698, 1.600932, 22.175617], [1.274891, 1.51953, 30.138682], [1.272394, 1.513034, 37.970938], [3.874375, 1.076231, 22.891081], [3.985169, 1.129728, 30.459982], [3.983381, 1.13058, 38.324529], [4.180832, 1.262181, 46.421414], [1.533835, 4.242886, 22.300107], [1.664645, 4.331244, 30.46183], [1.668056, 4.325756, 38.268353], [4.359751, 3.914766, 22.930434], [4.374923, 3.941442, 30.78313], [4.364762, 3.930532, 38.625361], [4.308773, 3.995449, 0.395888], [0.410941, 0.136332, 24.556057], [0.260939, 0.221733, 32.420605], [0.298315, 0.166304, 40.273238], [2.468759, 2.702784, 24.588841], [2.573296, 2.531963, 32.420605], [2.505396, 2.558256, 40.232092], [1.292939, 1.54154, 26.850657], [1.274891, 1.51953, 34.702529], [1.27031, 1.481732, 42.55079], [4.021235, 1.181818, 26.430908], [3.985169, 1.129728, 34.381229], [3.955782, 1.099859, 42.102939], [1.687378, 4.365053, 26.644142], [1.664645, 4.331244, 34.379381], [1.617909, 4.272093, 42.319962], [4.37425, 3.982516, 26.207098], [4.374923, 3.941442, 34.058081], [4.337663, 3.926168, 41.894583], [5.135637, 5.341484, 20.705104], [5.359681, 5.281304, 28.486174], [5.388875, 5.239239, 36.340004], [5.269843, 5.327753, 44.226165], [3.10959, 2.901945, 28.498656], [3.076518, 2.929009, 36.340004], [3.20609, 2.776726, 44.109383], [-0.028931, 5.596673, 22.581973], [0.063907, 5.491486, 30.460906], [0.064039, 5.473176, 38.352837], [2.810205, 2.784757, 22.636545], [2.824907, 2.730486, 30.460906], [2.811176, 2.718896, 38.260424], [2.738329, 2.740551, -0.182924], [0.085387, 5.494401, 26.518459], [0.063907, 5.491486, 34.380305], [0.016333, 5.476699, 42.331528], [2.824454, 2.749152, 26.552798], [2.824907, 2.730486, 34.380305], [2.80024, 2.707898, 42.124497], [2.827544, 5.440629, 24.676159], [2.845912, 5.472121, 32.420605], [2.820444, 5.440081, 40.243491], [0.068313, 2.683504, 24.599496], [0.099518, 2.694925, 32.420605], [0.046793, 2.643285, 40.260923], [2.755743, 0.167516, 20.5835], [2.823186, 0.009118, 28.518946], [2.803902, -0.011149, 36.340004], [2.762764, -0.006546, 44.089811], [5.565858, 2.787222, 28.507075], [5.550296, 2.766047, 36.340004], [5.616595, 2.773048, 44.214069]]}}, "run_times": ["r²SCAN relaxation of a strained layer in the DFT code, 4 runs (20 atoms): 26 to 88 s each on 16 vCPUs (AMD EPYC, Intel Xeon).", "r²SCAN bands and permittivity of a strained layer in the DFT code, 2 runs (20 atoms): 130 to 145 s each on 16 vCPUs (Intel Xeon).", "r²SCAN, HSE06, dielectric-dependent hybrid and spin–orbit levels of a strained layer in the DFT code, 2 runs (20 atoms): 114 to 134 s each on 16 vCPUs (AMD EPYC, Intel Xeon).", "r²SCAN relaxation of the superlattice (120 atoms): 332 s on 16 vCPUs (Intel Xeon)."]}